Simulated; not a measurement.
{"formula": "Sb2OF8", "space_group": "P2/c", "property": "orbital make-up of the electronic states", "method": {"name": "r²SCAN+rVV10, with Löwdin's projections of the states", "program": "our DFT code", "known_error": "In our tests on 61 crystals, our DFT code and VASP agreed within 0.05 eV on a centre and 1 point on a share nine times in ten, but another choice of orbitals often changes a share by 10 to 60% of itself, and typically moves a centre by 0.1 eV, or by 0.3 for an early metal's d and 0.7 for a metal's p."}, "notes": ["Our DFT code projects the states on free atoms' orbitals, made orthogonal by Löwdin's method, and our own script averages over energy, so counts and shares are approximate.", "A shell's centre is the mean energy of the middle 80% of its filled states, over all its element's atoms, and its marks are the means around their 10% and 90% points. Its count includes its share of the bonds, so a formally empty shell has one too.", "What a shell has below the lowest energy that is counted, as in the 2s bands of N, O and F, is left out, so its count can be short.", "Energies are from the valence-band top, and states are counted down to −12 eV, or −17 for Sb 5s. A shell may have gaps between its marks, so its centre is a mean and needn't be a level. Weight in a distant band can pull a mark far out, and the centre too.", "The shares of the highest filled and the lowest empty state are means over any states that are degenerate with them. Those within 0.3 eV can differ, since a flatter band nearby can outweigh that state.", "The rest of the states lies in shells that aren't named, such as most elements' outer s, or in no orbital, as between the atoms.", "These states are calculated without spin–orbit coupling, which would split Sb 5p.", "The remaining notes are on the crystal's structure and ground state.", "The gap of a halide in r²SCAN+rVV10 is typically 25 to 35% too narrow, by our tests."], "values": {"filled_shells": {"Sb 5s": {"electrons_per_atom": 0.6, "centre_eV": -7.77, "lower_mark_eV": -8.9, "upper_mark_eV": -5.5}, "Sb 5p": {"electrons_per_atom": 0.9, "centre_eV": -4.28, "lower_mark_eV": -6.2, "upper_mark_eV": -1.8}, "O 2p": {"electrons_per_atom": 5.1, "centre_eV": -1.39, "lower_mark_eV": -6.0, "upper_mark_eV": -0.1}, "F 2p": {"electrons_per_atom": 5.5, "centre_eV": -2.32, "lower_mark_eV": -5.2, "upper_mark_eV": -0.6}}, "shares_within_0.3_eV_of_the_valence_band_top_percent": {"O 2p": 53, "F 2p": 45, "Sb 5p": 1, "the rest": 1}, "shares_within_0.3_eV_of_the_conduction_band_bottom_percent": {"Sb 5s": 50, "F 2p": 31, "O 2p": 8, "Sb 5p": 3, "the rest": 9}, "shares_of_the_highest_filled_state_percent": {"F 2p": 52, "O 2p": 47, "Sb 5p": 1, "the rest": 1}, "shares_of_the_lowest_empty_state_percent": {"Sb 5s": 53, "F 2p": 30, "O 2p": 7, "Sb 5p": 1, "the rest": 9}}, "structure": {"cell": {"a": 8.006, "b": 4.954, "c": 15.788, "beta": 106.1}, "sites": [["Sb", "4g", 0.0156, 0.0565, 0.154], ["Sb", "4g", 0.4173, 0.2582, 0.625], ["O", "4g", 0.1901, 0.089, 0.6142], ["F", "2e", 0, 0.7732, 0.25], ["F", "2f", 0.5, 0.9056, 0.25], ["F", "4g", 0.0046, 0.4056, 0.3888], ["F", "4g", 0.156, 0.185, 0.275], ["F", "4g", 0.1726, 0.0878, 0.928], ["F", "4g", 0.3335, 0.4057, 0.5131], ["F", "4g", 0.3447, 0.448, 0.1811], ["F", "4g", 0.3567, 0.3942, 0.8488], ["F", "4g", 0.4914, 0.0682, 0.0892]], "relaxed_in": "r²SCAN+rVV10", "starting_structure": "a calculated one from the Alexandria database"}, "ground_state": {"method": "r²SCAN+rVV10", "program": "our DFT code", "energy_above_hull_meV_per_atom": 60, "magnetic_order": "none"}, "run_times": {"this_property": ["Our DFT code, r²SCAN+rVV10 single point with density of states (44 atoms, 60 k-points, 308-point k-mesh for the density of states): 67 s on 16 vCPUs (AMD EPYC)."]}}